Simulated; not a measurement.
{"formula": "NbNiRhIn", "space_group": "F-43m", "property": "Bader charges", "method": {"name": "r²SCAN, with Bader's analysis of the density", "program": "our DFT code", "known_error": "In our tests on over 100 crystals, our DFT code's and VASP's mean charges of an element differed by 0.01 e in the median, and by about 0.3 e at most, in perchlorates, where our DFT code's match a calculation with all the electrons."}, "notes": ["A Bader charge is not an oxidation state: in a salt it's usually smaller, and in an alloy it also counts how the atoms share the space.", "Our own script averages the atoms' charges, and gives any maximum of the density on a bond between two like atoms of a non-metal or metalloid to those atoms.", "Electrons between the atoms, as in an electride, count as an atom's unless the density has a maximum there.", "The remaining notes are on the crystal's structure and ground state.", "r²SCAN can give a metal moments that are too large, or that the real one lacks, and can choose the wrong order."], "structure": {"cell": {"a": 6.282}, "sites": [["Nb", "4a", 0, 0, 0], ["Ni", "4c", 0.25, 0.25, 0.25], ["Rh", "4d", 0.75, 0.75, 0.75], ["In", "4b", 0.5, 0.5, 0.5]], "relaxed_in": "r²SCAN", "starting_structure": "a calculated one from the Open Quantum Materials Database"}, "values": {"mean_charges_e": {"Nb": 1.22, "Ni": -0.43, "Rh": -1.11, "In": 0.32}, "mean_basin_volumes_Å3": {"Nb": 14.0, "Ni": 13.7, "Rh": 18.5, "In": 15.8}}, "ground_state": {"method": "r²SCAN", "program": "our DFT code", "energy_above_hull_meV_per_atom": 96, "magnetic_order": "ferromagnetic"}, "run_times": {"this_property": ["Our DFT code, r²SCAN single point with Bader charges (4 atoms, 15×15×15 k-mesh, spin-polarised): 52 s on 4 vCPUs (AMD EPYC)."]}}